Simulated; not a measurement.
{"film": "PtSi", "face": "PtSi(011)", "precursor": "Pt(MeCp)(CH3)3", "co_reactants": ["SiH4"], "abbreviations": {"MeCpH": "1-methylcyclopentadiene, C6H8", "MeCp": "methylcyclopentadienyl, C6H7"}, "about": "A calculated cycle of thermal atomic layer deposition (ALD), in growth on one face of the film itself, so it says nothing of nucleation on another material. Its values are calculated, and use a measurement only where they say so. The precursor and the process may never have been tried, and volatility wasn't calculated. * marks an adsorbed species, (g) a gas and (s) a solid. Formulas show which atoms are joined, and no multiple bonds.", "caveat": "In rev-vdW-DF2's tests of this slab with Cl, CO and an adatom, a finer k-mesh than the energies' moved an energy of adsorption by up to 0.02 eV (1.4%), and more held layers by 0.11 eV (9.7%), where the percentages are of those energies' mean size.", "series": ["Thermal ALD on PtSi(011) with SiH4, in which the metal's precursor changes", "Thermal ALD on PtSi(011) from Pt(MeCp)(CH3)3, in which the co-reactant changes", "Thermal ALD from Pt(MeCp)(CH3)3 and SiH4, in which the film or its face changes"], "conditions": "Pt(MeCp)(CH3)3 at 10 Pa for 2 s, then SiH4 at 100 Pa for 10 s, each followed by 5 s in vacuum.", "method": {"slab": "The slab was cut from the crystal at rev-vdW-DF2's lattice (a = 5.657, b = 3.626, c = 5.967 Å), and is 8.2 Å thick, with its lowest 50% of atoms held and Si outermost. In rev-vdW-DF2 it had the lowest surface energy of 37 endings of 9 low-index faces that aren't polar, each in its smallest cell, at chemical potentials midway between those of the film's equilibria with its two neighbouring solids.", "dft": "Plane-wave PAW DFT in our DFT code. Each adsorbed fragment and each step was calculated alone on a slab about 11 to 14 Å wide. Learned potentials proposed poses and paths, and rev-vdW-DF2 gave the structures and the adsorbates' harmonic vibrations. r²SCAN+rVV10, optB88-vdW and RPBE are single points on those. optB88-vdW is close kin to rev-vdW-DF2, so their agreement shows little. RPBE has no dispersion, and can leave a molecule unbound on those structures, which acts as a false barrier to its landing, so its kinetics means little for bulky precursors.", "network": "The steps were listed by rule: the loss of each ligand, the scissions of small fragments, chosen transfers of H and of ligands, and the ways to volatile products. A step outside that list may be faster. A metal complex or silane that any of our cycles doses is taken only in the pose in which it lands, even where a step makes it on the face. Some have a form that is lower by 0.2 to about 2 eV, so such a step can be far too slow. A larger ligand breaks down only by the one or two routes that a rough search with the learned potential PET-MAD found easiest, and takes H in one order. That choice matters: for one Ru precursor, adding other cycles' carbon fragments cut the growth 7 to 600 times, and the precursor's own deposition thousands of times.", "rates": "Harmonic transition-state theory, on the adsorbates' own modes less a saddle's lowest, with those under 50 cm⁻¹ raised to that, and ideal gases with their full entropy. There's no tunnelling, and equivalent paths count once. Diffusion and a molecule's landing in its adsorbed state are assumed to have no barrier. An atom joins or leaves a solid, with no barrier, as a bare adatom. On a flat face a lone one usually lies well above the solid, so the last ligand may leave more easily at a real step or island. A metal atom can also do so with one of the face's O, as at a kink, and in a further run with one halogen. Either can give etching, which may or may not be real. Where DFT's layers of a compound film's own elements, or of Al or Zn, gather into islands, atoms also pass straight between those and the solids, which can speed etching as well as growth, though a step's values are a lone adatom's. Other atoms first have to leave theirs.", "simulation": "Our own mean-field rate equations, with 15 sites a nm² and nothing fitted to measurements, ran from the clean face for up to 100 cycles. Residues can go on building up for thousands, so even a growth that isn't marked as still changing may later fall, or stop. By-products never return, one with a metal, Si or B but no C or H leaves no faster than its vapour pressure in that functional allows (where it isn't also a reactant, and the calculated solids and 100 Pa of O2 can make it up; RPBE's is often many powers of ten above the others', and can give false etching), and the face keeps its structure. In a cycle, residues stay on top and block the face, and a solid that their chemical potentials favour is only noted. The precursor was also run by itself, on the steps that all its cycles on this face share, and once more with its metal's carbides, nitrides, oxides and phosphides free to grow and one atomic layer of the film within reach. Any carbon of its own can also become graphite, with no barrier, in a third such run, and in no other. In those three its own O, and its N except on a nitride, are crowded as its other fragments are. No other solid has a surface of its own, so the model can miss the growth of an oxide that ends a real window. The cycles ended sooner only where they repeated exactly, or were very slow to integrate. Any others are marked as still changing if their deposit varied by over 5% plus 0.005 atoms a nm² in the last 30, unless they swing. A swing's mean can depend on the time steps. The metal and each calculated compound of the film's two elements can grow, with no barrier to nucleation or to mixing, though a bare metal atom reaches a compound only through its pure solid, and one atomic layer of the earlier film can react in each cycle, or in the whole of a reactant's run by itself. Many windows rest on that depth. Pt2Si3 is left out, as it's unstable to PtSi and Si at 300 °C in all four functionals. Si or B that nothing takes up stays adsorbed, so its dose limits itself by assumption. Bare foreign adatoms that are under 1e-20 a site name no solid, unless the face also holds islands of them, or bare carbon chains.", "crowding": "A fragment's binding weakens as in DFT's layers of it, or of one with the same two or more atoms other than H, and steeply beyond the densest, which a small cell can make too sharp for a large ligand. Any other, and NH3, is raised by the layer's spreading pressure times its van der Waals footprint, and if it's volatile by at most its binding. Any attraction in DFT's layers is left out, unless single atoms gather into islands. A gas with a calculated vapour pressure counts as volatile above 1e-4 Pa, a sharp switch that can itself start or stop the growth. Only this cycle's own layers lend their curves, so another cycle on this face may crowd the same fragment differently. A molecule that may lie on top of the layer takes almost no room, so one that evaporates slowly can pile up past a layer. A metal complex's saddle is raised as its reactants are, and any other by the mean of its two sides. There are no hydrogen bonds between unlike species, so NH3 and H2O are hindered too much. In 5678 of our rev-vdW-DF2 calculations of a fragment or a saddle in a layer of another, made after this rule was chosen, the mean rise was 0.52 eV, and 0.80 eV by this rule, whose mean error was 0.50 eV (77% of the rises' mean size). 40% of those layers were of O, CO, Cl or F, and 75% on pure metals. A full layer can jam, since a step's products need their whole size in it, which can give a false lack of growth. Growth can be very sensitive to those sizes: making one residue 7% smaller cut one cycle's a hundredfold, and giving fragments that differ only in H their own sizes, in place of one, moved some onsets by over 200 K, in several functionals alike. The model also assumes that H crowds only H, that bare metal atoms crowd only each other, that a co-reactant's own O, N, halogen, Si, B, Al or Zn species crowd only each other (but for O beside a halide or oxide precursor), and that all the rest crowd each other. In DFT's layers those groups do crowd each other. The assumption stands in for a real layer's defects and for reactions on top of it, so the groups' amounts can add up to more than a real face holds. One further run has a single group. Where a layer was calculated in two cells, and its lone fragment binds more strongly in the wider one than in the narrower, that gain is left out, as is any smaller repulsion."}, "checks_against_measurements": ["This model missed our pass mark against published processes (70% of each outcome right, and temperatures within 50 K, better than guessing their median and 75% in order). So did an earlier version, whose cases guided its changes. It ran at its own doses, on flat faces, and is fitted to no case, but wasn't built blind to any. Growth counted, self-limited or not, at any temperature that the paper tried, unless one foreign solid stayed favoured. The figures are rev-vdW-DF2's. Its new cases are too few for a pass. Of 6 processes that grew the metal, it grew it in 3, but all of those are just old cases with one more dose. In 6 that grew an oxide or a nitride, it grew no metal, but nothing else either. For 7 precursors, its temperatures of decomposition were a mean 219 K from the published ones (42% of the absolute temperature; +162 K with its sign), or 120 K (23%; +40 K) if their carbon can become graphite, against 85 K for guessing their median. Many of the published ones are only upper bounds, and one is disputed. On the old cases, which are no test of the changes, it grew the metal in 19 of the 24 that did (RPBE in 4, and rev-vdW-DF2 in 2 if every adsorbate crowds every other), and wrongly in 3 of the 11 that didn't. It was off by 78 K (16%; +58 K) in 18 lowest reported temperatures of growth, against 47 K for guessing, and by 267 K (50%; +255 K) in 8 of decomposition, or 126 K (24%; +37 K) with graphite, against 86 K. Temperatures outside 50 to 650 °C count as those ends, and without graphite 9 of the 15 precursors didn't decompose below 650 °C. Most of the processes that grew the metal burn the ligands of Ru, Rh or Ir, and none confirms the model's growth from a chloride, or of a silicide or an aluminide.", "Against the tabulated enthalpies of 26 whole reactions of 12 precursors (halides, carbonyls and RuO₄), for each molecule of precursor, the mean absolute error was 1.57 eV (47% of the mean size) in rev-vdW-DF2, 1.59 (47%) in r²SCAN+rVV10, 1.94 (57%) in optB88-vdW and 1.76 (52%) in RPBE. Every one was too far uphill in every method, so the methods' spread doesn't show this error. VASP repeated three of them in all but RPBE, and was a further 0.05 to 0.36 eV uphill (2% to 13% of the error). In rev-vdW-DF2, 93 differences between them of over 0.3 eV (5.1 on average) were 15% off, and 95% had the right sign. So rev-vdW-DF2 missed our pass mark (0.5 eV and 15%). For 3 that burn two precursors' ligands, the mean absolute error was 5.53 eV (8.9% of the mean size) in rev-vdW-DF2, 4.46 (7.1%) in r²SCAN+rVV10, 5.67 (9.1%) in optB88-vdW and 4.88 (7.8%) in RPBE. So rev-vdW-DF2 missed our pass mark (the same).", "Against 15 barriers of small molecules on Ru, Rh, Ir and NiAl, derived from measurements (three are those of functionals that match molecular beams, one of them RPBE), the mean absolute error was 0.41 eV (46% of the mean size) in rev-vdW-DF2, 0.50 (55%) in r²SCAN+rVV10, 0.35 (39%) in optB88-vdW and 0.16 (18%) in RPBE. On average rev-vdW-DF2 put the 7 from the gas 0.56 eV (77%) too low, the 5 splittings on the surface 0.29 eV (31%) too low and the 3 recombinations 0.28 eV (22%) too high. In rev-vdW-DF2, 29 differences between them of over 0.2 eV (0.87 on average) were 58% off, and 86% had the right sign. So rev-vdW-DF2 missed our pass mark (0.2 eV and 25%, with differences under 50% off and 85% right in sign). RPBE met it. Trends between faces are barely tested. No measured case had a halogen, a precursor or a large ligand, or was on Mo or a silicide.", "Against 9 binding energies of H, O and small molecules on Ru, Rh and Ir, derived from measurements, the mean absolute error was 0.33 eV (29% of the mean size) in rev-vdW-DF2, 0.49 (43%) in r²SCAN+rVV10, 0.33 (29%) in optB88-vdW and 0.29 (25%) in RPBE. In rev-vdW-DF2, all of them were too strong. RPBE's error is mostly that of NH₃ and two alkanes, which it binds too weakly or not at all. In rev-vdW-DF2, 7 differences between them of over 0.2 eV (0.61 on average) were 25% off, and 100% had the right sign. So rev-vdW-DF2 missed our pass mark (0.2 eV and 25%, with differences under 50% off and 85% right in sign). Trends between faces are barely tested. No measured case had a halogen, a precursor or a large ligand, or was on Mo or a compound."], "this_network": {"fragments": 68, "steps": {"with a saddle": 94, "with no saddle on their lowest proposed path": 2, "with an estimated top": 2}, "layers": 11}, "how_steps_are_given": "Each functional's list is the reaction energy and the barrier (electronic, in eV), and log10 of the rate constant per second at 200, 300 and 400 °C. All are for the bare face, and count from reactants that lie apart, so crowding changes them. A rate is the constant times each reactant's coverage, and a landing's is for one site at its dose's pressure. The bonds and the prefactor are rev-vdW-DF2's, and the prefactor goes with the electronic barrier at 300 °C. The lists of fastest steps rank only scissions, chosen transfers and desorption, and not additions or most other reverse steps, which may be faster.", "cycle": {"simulation": "rev-vdW-DF2's at 400 °C", "outcome": "no growth of PtSi, with solid C favoured", "route": "A closed route for one unit of film, which doesn't run at any useful rate. It's pieced together from the commonest steps in any of that simulation's cycles, with a preference for taking up a co-reactant and for ordinary by-products.", "net": {"reaction": "Pt(MeCp)(CH3)3(g) + SiH4(g) → PtSi(s) + cyclo[C(CH2)CHCHCHCH](g) + 3/2 C2H4(g) + 4 H2(g)", "electronic energy, and free energy at 200, 300 and 400 °C with each gas at 1 bar, in eV": {"rev-vdW-DF2": [0.08, -3.07, -3.61, -4.16], "r²SCAN+rVV10": [0.42, -2.73, -3.28, -3.83], "optB88-vdW": [0.14, -3.01, -3.56, -4.11], "RPBE": [0.04, -3.11, -3.65, -4.2]}, "agreement": "The functionals agree on the sign at 300 °C, where they differ by up to 0.37 eV, or 10% of its mean size.", "by_other_methods": {"about": "Enthalpy at 298 K, partly from measurement. The gases and the solid's free atoms are in each method, in Gaussians, with rev-vdW-DF2's vibrations. The atoms condense by their elements' measured enthalpies of sublimation (CRC Handbook, 2000), and a compound forms from its elements in rev-vdW-DF2. It has no spin–orbit coupling, whose lowering of a heavy atom would put deposition further downhill. No rate or simulation uses it. Against the tabulated enthalpies of 12 reductions of gaseous halides and oxides by H₂, the mean absolute error was 0.46 eV (20% of the mean size) in ωB97M-V, 0.55 (23%) in ωB97M(2) and 0.35 (15%) in CCSD(T). So ωB97M-V missed our pass mark (0.5 eV and 15%). On the 26 reactions by which the slabs' methods were checked, the mean absolute error was 0.72 eV (21% of the mean size) in ωB97M-V, 0.85 (25%) in ωB97M(2) and 0.32 (9.4%) in CCSD(T). On the 3 that burn ligands, the mean absolute error was 1.68 eV (2.7% of the mean size) in ωB97M-V, 1.68 (2.7%) in ωB97M(2) and 0.32 (2.1%) in CCSD(T) (on the 1 that gave a value). No scored case had Rh or Ir.", "enthalpy_at_25_°C_eV": {"CCSD(T)": -0.49, "ωB97M-V": -0.6, "ωB97M(2)": -0.06}}}, "doses": [{"dose": "Pt(MeCp)(CH3)3", "sum": "Pt(MeCp)(CH3)3(g) + Si* → PtSi(s) + cyclo[C(CH2)CHCHCHCH](g) + 3/2 C2H4(g) + 2 H2(g)", "steps": [{"step": "Pt(MeCp)(CH3)3(g) → Pt(MeCp)(CH3)3*", "rev-vdW-DF2": [-1.02, 0.0, 3.7, 3.6, 3.6], "r²SCAN+rVV10": [-1.26, 0.0, 3.7, 3.6, 3.6], "optB88-vdW": [-1.12, 0.0, 3.7, 3.6, 3.6], "RPBE": [0.07, 0.07, -3.0, -2.7, -2.4]}, {"step": "Pt(MeCp)(CH3)3* → Pt(MeCp)(CH3)2* + CH3*", "rev-vdW-DF2": [-2.87, 0.6, 6.9, 7.9, 8.7], "r²SCAN+rVV10": [-3.25, 6.4, 7.6, 8.4], "optB88-vdW": [-2.82, 7.5, 8.4, 9.1], "RPBE": [-2.16, 0.7, 5.8, 7.1, 7.9], "bonds_at_the_saddle": "Pt–C 2.33 Å", "log10_prefactor": 13.2}, {"step": "Pt(MeCp)(CH3)2* → Pt(CH3)2* + (MeCp)*", "rev-vdW-DF2": [-0.61, 0.31, 10.0, 10.5, 10.9], "r²SCAN+rVV10": [-0.74, 0.35, 9.6, 10.2, 10.6], "optB88-vdW": [-0.54, 0.33, 9.8, 10.4, 10.8], "RPBE": [-1.12, 0.32, 9.8, 10.4, 10.8], "bonds_at_the_saddle": "Pt–C 2.76 Å", "log10_prefactor": 13.3}, {"step": "(MeCp)* → cyclo[C(CH2)CHCHCHCH]* + H*", "rev-vdW-DF2": [-0.71, 0.9, 4.9, 6.5, 7.5], "r²SCAN+rVV10": [-0.91, 0.95, 4.4, 6.0, 7.2], "optB88-vdW": [-0.75, 0.8, 6.0, 7.3, 8.3], "RPBE": [-0.6, 0.88, 5.1, 6.6, 7.6], "bonds_at_the_saddle": "C–H 1.79 Å", "log10_prefactor": 14.3}, {"step": "cyclo[C(CH2)CHCHCHCH]* → cyclo[C(CH2)CHCHCHCH](g)", "rev-vdW-DF2": [2.81, 2.81, -10.8, -5.7, -2.2], "r²SCAN+rVV10": [3.29, 3.29, -15.8, -9.9, -5.7], "optB88-vdW": [2.76, 2.76, -10.3, -5.3, -1.8], "RPBE": [1.64, 1.64, 1.7, 4.6, 6.6], "log10_prefactor": 19.0}, {"step": "Pt(CH3)2* → Pt(CH3)* + CH3*", "rev-vdW-DF2": [-0.85, 0.0, 12.8, 12.8, 12.8], "r²SCAN+rVV10": [-0.98, 0.0, 13.0, 13.1, 13.1], "optB88-vdW": [-0.86, 0.0, 13.0, 13.1, 13.0], "RPBE": [-0.94, 0.0, 13.0, 13.0, 13.0], "bonds_at_the_saddle": "Pt–C 3.02 Å", "log10_prefactor": 12.8}, {"step": "Pt(CH3)* → Pt* + CH3*", "rev-vdW-DF2": [-0.53, 0.36, 8.0, 8.7, 9.1], "r²SCAN+rVV10": [-0.62, 0.33, 8.4, 9.0, 9.4], "optB88-vdW": [-0.53, 0.32, 8.4, 9.0, 9.4], "RPBE": [-0.22, 0.46, 7.0, 7.8, 8.4], "bonds_at_the_saddle": "Pt–C 2.85 Å", "log10_prefactor": 11.8}, {"step": "CH3* → CH2* + H*", "times": "3", "rev-vdW-DF2": [0.87, 1.88, -6.5, -3.2, -0.9], "r²SCAN+rVV10": [0.83, 2.0, -7.8, -4.3, -1.8], "optB88-vdW": [0.9, 1.95, -7.2, -3.8, -1.4], "RPBE": [1.0, 2.07, -8.6, -4.9, -2.3], "bonds_at_the_saddle": "C–H 1.79 Å", "log10_prefactor": 13.3}, {"step": "2 CH2* → C2H4*", "times": "3/2", "rev-vdW-DF2": [-1.33, 0.98, 4.3, 6.1, 7.3], "r²SCAN+rVV10": [-1.36, 1.03, 3.7, 5.6, 6.9], "optB88-vdW": [-1.36, 0.9, 5.1, 6.7, 7.9], "RPBE": [-1.52, 0.82, 5.9, 7.4, 8.4], "bonds_at_the_saddle": "C–C 2.93 Å", "log10_prefactor": 14.6}, {"step": "C2H4* → C2H4(g)", "times": "3/2", "rev-vdW-DF2": [1.8, 1.8, -1.3, 1.9, 4.1], "r²SCAN+rVV10": [2.14, 2.14, -4.9, -1.1, 1.6], "optB88-vdW": [1.76, 1.76, -0.9, 2.2, 4.4], "RPBE": [1.32, 1.32, 3.8, 6.1, 7.7], "log10_prefactor": 17.7}, {"step": "2 H* → H2*", "times": "2", "rev-vdW-DF2": [1.23, 1.66, -3.5, -0.6, 1.4], "r²SCAN+rVV10": [1.59, 1.9, -6.1, -2.7, -0.3], "optB88-vdW": [1.2, 1.7, -4.0, -1.0, 1.1], "RPBE": [1.2, 1.7, -3.9, -0.9, 1.2], "bonds_at_the_saddle": "H–H 0.98 Å", "log10_prefactor": 14.0}, {"step": "H2* → H2(g)", "times": "2", "rev-vdW-DF2": [0.05, 0.05, 11.8, 11.7, 11.6], "r²SCAN+rVV10": [0.05, 0.05, 11.8, 11.8, 11.7], "optB88-vdW": [0.07, 0.07, 11.6, 11.5, 11.5], "RPBE": [-0.01, 0.0, 12.4, 12.3, 12.1], "log10_prefactor": 12.2}, {"step": "Pt* → Pt(s)", "reaction_energy_eV": {"rev-vdW-DF2": -0.51, "r²SCAN+rVV10": -0.51, "optB88-vdW": -0.49, "RPBE": -0.42}}, {"step": "Pt(s) + Si* → PtSi(s)", "reaction_energy_eV": {"rev-vdW-DF2": -1.54, "r²SCAN+rVV10": -1.6, "optB88-vdW": -1.52, "RPBE": -1.53}}]}, {"dose": "SiH4", "sum": "SiH4(g) → 2 H2(g) + Si*", "steps": [{"step": "SiH4(g) → SiH4*", "rev-vdW-DF2": [-0.22, 0.0, 5.2, 5.1, 5.1], "r²SCAN+rVV10": [-0.24, 0.0, 5.2, 5.1, 5.1], "optB88-vdW": [-0.28, 0.0, 5.2, 5.1, 5.1], "RPBE": [0.13, 0.13, 2.7, 3.2, 3.6]}, {"step": "SiH4* → SiH3* + H*", "rev-vdW-DF2": [-1.32, 0.4, 7.7, 8.3, 8.8], "r²SCAN+rVV10": [-1.63, 0.3, 8.7, 9.2, 9.5], "optB88-vdW": [-1.26, 0.49, 6.7, 7.6, 8.1], "RPBE": [-1.31, 0.53, 6.3, 7.2, 7.8], "bonds_at_the_saddle": "Si–H 1.69 Å", "log10_prefactor": 11.8}, {"step": "SiH3* → SiH2* + H*", "rev-vdW-DF2": [-0.28, 0.72, 4.3, 5.6, 6.5], "r²SCAN+rVV10": [-0.41, 0.74, 4.1, 5.4, 6.3], "optB88-vdW": [-0.21, 0.81, 3.4, 4.8, 5.8], "RPBE": [-0.11, 0.95, 1.8, 3.5, 4.7], "bonds_at_the_saddle": "Si–H 1.77 Å", "log10_prefactor": 11.9}, {"step": "SiH2* → SiH* + H*", "rev-vdW-DF2": [-0.39, 0.61, 7.3, 8.3, 9.0], "r²SCAN+rVV10": [-0.42, 6.9, 8.0, 8.7], "optB88-vdW": [-0.35, 0.68, 6.6, 7.7, 8.5], "RPBE": [-0.4, 0.62, 7.3, 8.3, 9.0], "bonds_at_the_saddle": "Si–H 1.89 Å", "log10_prefactor": 13.7}, {"step": "SiH* → Si* + H*", "rev-vdW-DF2": [-0.32, 0.44, 9.1, 9.8, 10.3], "r²SCAN+rVV10": [-0.53, 0.49, 8.6, 9.4, 9.9], "optB88-vdW": [-0.29, 0.46, 8.8, 9.6, 10.1], "RPBE": [-0.44, 0.46, 8.8, 9.6, 10.1], "bonds_at_the_saddle": "Si–H 1.93 Å", "log10_prefactor": 13.6}, {"step": "2 H* → H2*", "times": "2", "values": "as above"}, {"step": "H2* → H2(g)", "times": "2", "values": "as above"}]}]}, "competing_reactions": {"fastest_steps_of_each_reactant_and_ligand": {"Pt(MeCp)(CH3)3*": [{"step": "Pt(MeCp)(CH3)3* → Pt(MeCp)(CH3)3(g)", "rev-vdW-DF2": [1.02, 1.02, 8.1, 9.8, 11.0], "r²SCAN+rVV10": [1.26, 1.26, 5.5, 7.7, 9.2], "optB88-vdW": [1.12, 1.12, 7.0, 8.9, 10.2], "RPBE": [-0.07, 0.0, 13.0, 13.1, 13.1], "log10_prefactor": 18.7}, {"step": "Pt(MeCp)(CH3)3* → Pt(MeCp)(CH3)2* + CH3*", "values": "as above"}, {"step": "Pt(MeCp)(CH3)3* → Pt(cyclo[C(CH2)CHCHCHCH])(CH3)3* + H*", "rev-vdW-DF2": [-0.86, 0.85, 5.3, 6.6, 7.5], "r²SCAN+rVV10": [-1.14, 0.82, 5.6, 6.8, 7.7], "optB88-vdW": [-0.8, 0.86, 5.2, 6.5, 7.5], "RPBE": [-0.75, 0.85, 5.3, 6.6, 7.5], "bonds_at_the_saddle": "C–H 1.60 Å", "log10_prefactor": 14.1}], "SiH4*": [{"step": "SiH4* → SiH4(g)", "rev-vdW-DF2": [0.22, 0.22, 11.7, 12.0, 12.1], "r²SCAN+rVV10": [0.24, 0.24, 11.6, 11.8, 11.9], "optB88-vdW": [0.28, 0.28, 11.1, 11.4, 11.6], "RPBE": [-0.13, 0.0, 13.0, 13.1, 13.1], "log10_prefactor": 13.9}, {"step": "SiH4* → SiH3* + H*", "values": "as above"}], "CH3*": [{"step": "CH3* → CH2* + H*", "values": "as above"}, {"step": "CH3* → CH3(g)", "rev-vdW-DF2": [3.03, 3.03, -14.7, -9.3, -5.6], "r²SCAN+rVV10": [3.08, 3.08, -15.2, -9.8, -6.0], "optB88-vdW": [2.99, 2.99, -14.3, -9.0, -5.3], "RPBE": [2.65, 2.65, -10.7, -6.0, -2.8], "log10_prefactor": 17.3}], "(MeCp)*": [{"step": "(MeCp)* → cyclo[C(CH2)CHCHCHCH]* + H*", "values": "as above"}]}, "the_precursor_alone": {"about": "One dose and purge of the precursor on the clean face at 400 °C, in rev-vdW-DF2's simulation.", "gases_given_off_less_taken_up_per_nm2": {"H2(g)": 1.8, "Pt(MeCp)(CH3)3(g)": -1.1, "C2H4(g)": 0.32, "cyclo[C(CH2)CHCHCHCH](g)": 0.027}, "left_on_each_nm2": {"CH3*": 2.5, "cyclo[C(CH)CCHCHCH]*": 1.0, "H*": 0.15}, "one_of_its_routes": "5 PtSi(s) + Pt(MeCp)(CH3)3(g) → Pt6Si5(s) + cyclo[C(CH)CCHCHCH]* + 3/2 H2(g) + 3 CH3*", "steps": [{"step": "Pt(MeCp)(CH3)3(g) → Pt(MeCp)(CH3)3*", "values": "as above"}, {"step": "Pt(MeCp)(CH3)3* → Pt(MeCp)(CH3)2* + CH3*", "values": "as above"}, {"step": "Pt(MeCp)(CH3)2* → Pt(CH3)2* + (MeCp)*", "values": "as above"}, {"step": "(MeCp)* → cyclo[C(CH2)CHCHCHCH]* + H*", "values": "as above"}, {"step": "cyclo[C(CH2)CHCHCHCH]* → cyclo[C(CH2)CCHCHCH]* + H*", "note": "Its top isn't a converged saddle, but is held where a learned potential's was.", "rev-vdW-DF2": [0.45, 1.58, -1.6, 1.1, 3.0], "r²SCAN+rVV10": [0.41, 1.71, -2.9, 0.0, 2.0], "optB88-vdW": [0.43, 1.59, -1.7, 1.0, 2.9], "RPBE": [0.33, 1.34, 1.0, 3.2, 4.8], "log10_prefactor": 15.0}, {"step": "cyclo[C(CH2)CCHCHCH]* → cyclo[C(CH)CCHCHCH]* + H*", "rev-vdW-DF2": [-0.11, 1.32, 0.6, 2.8, 4.4], "r²SCAN+rVV10": [-0.25, 1.38, -0.1, 2.3, 3.9], "optB88-vdW": [-0.16, 1.34, 0.3, 2.6, 4.2], "RPBE": [-0.44, 1.12, 2.7, 4.5, 5.8], "bonds_at_the_saddle": "C–H 1.53 Å", "log10_prefactor": 14.4}, {"step": "Pt(CH3)2* → Pt(CH3)* + CH3*", "values": "as above"}, {"step": "Pt(CH3)* → Pt* + CH3*", "values": "as above"}, {"step": "2 H* → H2*", "times": "3/2", "values": "as above"}, {"step": "H2* → H2(g)", "times": "3/2", "values": "as above"}, {"step": "Pt* → Pt(s)", "values": "as above"}, {"step": "6 PtSi(s) → Pt6Si5(s) + Si*", "reaction_energy_eV": {"rev-vdW-DF2": 0.8, "r²SCAN+rVV10": 0.7, "optB88-vdW": 0.73, "RPBE": 0.7}}, {"step": "Pt(s) + Si* → PtSi(s)", "values": "as above"}]}, "by_thermodynamics": {"about": "Each reactant's most favourable overall reaction by itself or with the film, whatever its rate, among the calculated solids and this network's gases, by rev-vdW-DF2's free energy at 300 °C.", "Pt(MeCp)(CH3)3": {"reaction": "PtSi(s) + Pt(MeCp)(CH3)3(g) → Pt2Si(s) + 5 C(s) + 4 CH4(g)", "electronic energy, and free energy at 200, 300 and 400 °C with each gas at 1 bar, in eV": {"rev-vdW-DF2": [-5.59, -7.23, -7.54, -7.83], "r²SCAN+rVV10": [-5.88, -7.52, -7.82, -8.11], "optB88-vdW": [-5.68, -7.32, -7.62, -7.92], "RPBE": [-5.17, -6.81, -7.12, -7.41]}, "agreement": "The functionals agree on the sign at 300 °C, where they differ by up to 0.70 eV, or 9% of its mean size."}, "SiH4": {"reaction": "SiH4(g) → Si(s) + 2 H2(g)", "electronic energy, and free energy at 200, 300 and 400 °C with each gas at 1 bar, in eV": {"rev-vdW-DF2": [-0.24, -0.74, -0.84, -0.94], "r²SCAN+rVV10": [-0.18, -0.69, -0.78, -0.88], "optB88-vdW": [-0.2, -0.7, -0.8, -0.9], "RPBE": [0.0, -0.51, -0.6, -0.7]}, "agreement": "The functionals agree on the sign at 300 °C, where they differ by up to 0.24 eV, or 32% of its mean size."}}, "decomposition_in_the_gas": {"method": "Single points in Gaussian bases in our DFT code, on PBE0-D3(BJ) structures, for the single steps that a search with the learned potential OrbMol-v2 found likeliest. Saddles have transition-state theory's rates, and bonds that break without one a ceiling, from rejoining at every collision. The rates are for 10 Pa of the vapour in 100 Pa of N2, and are forward ones alone, so less is lost where the products rejoin. Surfaces, chains and routes of several steps aren't counted, and can be far faster. Against 5 measured rates of silanes' and aluminium alkyls' eliminations at high pressure, the rates were off by a mean factor of 18.1 in ωB97M-V, 19.8 in PBE0-D3(BJ) and 86.0 in r²SCAN-D4. As free-energy barriers, in ωB97M-V, 8 differences between them of over 0.2 eV (0.68 on average) were 29% off, and 100% had the right sign. So ωB97M-V missed our pass mark (tenfold, with differences under 50% off and 85% right in sign). No transition metal's rate was checked, nor the slowing at low pressure. These rates aren't in the simulation.", "Pt(MeCp)(CH3)3": {"fastest_at_400_°C": "Pt(MeCp)(CH3)3 → Pt(MeCp)(CH3)2 + CH3", "doubts": ["The total lacks Pt(MeCp)(CH3)3 → Pt(MeCp)(CH2)(CH3) + CH4, which has no rate but may be faster."], "log10 of a ceiling on the calculated channels' forward rate per second at 200, 300 and 400 °C": {"ωB97M-V": [-5.0, -0.8, 2.1], "PBE0-D3(BJ)": [-4.4, -0.4, 2.5], "r²SCAN-D4": [-3.2, 0.7, 3.4], "ωB97M(2)": [-6.5, -2.1, 1.0], "CCSD(T)": [-6.0, -1.7, 1.4]}}, "SiH4": {"fastest_at_400_°C": "SiH4 → SiH2 + H2", "doubts": ["This molecule is one of the check's. At 837 °C and high pressure, ωB97M-V's rate for single molecules is 7.4 times too slow."], "log10 of the calculated channels' forward rate per second at 200, 300 and 400 °C": {"ωB97M-V": [-13.9, -9.4, -6.3], "PBE0-D3(BJ)": [-14.8, -10.2, -6.9], "r²SCAN-D4": [-15.2, -10.5, -7.2], "ωB97M(2)": [-14.9, -10.2, -7.0], "CCSD(T)": [-14.4, -9.8, -6.7]}}}}, "simulated_growth": {"about": "Simulated every 25 °C. Growth is the metal's atoms a nm² in the last cycle, and counts from 0.15. It's unlimited, as in chemical vapour deposition, if it's over 30 or if a dose of the precursor by itself still deposits over a quarter as much after 200 to 1,900 s of it, on the shared steps, which lack any traps or routes that this cycle's add. That deposit may then still be changing, by tenfold or more. What one reactant deposits otherwise is named at about that share, and etching is a net loss of the metal. Such rates assume an endless supply of gas. Self-limited growth needn't be saturated, since the cycle may clear the residues that stop a reactant by itself. A window is where growth is self-limited, the metal's share of the deposit is within 9 at.% of the film's, the precursor doesn't go on depositing with its residues, and no foreign solid is named. One is named only if it's favoured at the end of every dose (in unlimited growth, of the precursor's), among the elements and the incomplete set of compounds, nearly all binary, that were calculated. The face also has to hold over one atom a nm² of each of its foreign elements, even if only in whole ligands, so a solid may be favoured within a window too. Of several, the one that gains most for each of its atoms is named, though another may be more stable. All four functionals put every checked deposition from a halide, a carbonyl or RuO4 too far uphill, by about half of its enthalpy's mean size, so a lack of growth, or etching, may be false even where they agree.", "doubt": "Any metal from the precursor by itself grows at this compound face's rates, though it would soon cover the face, so such growth may be false. The precursor's carbon has no sink in the model's main runs, so any that stays shuts the face, and limits the growth by assumption. A lack of deposition by the precursor alone, or a window's upper end, is therefore no sign that it's stable. In the other limit, if its carbon can also become graphite with no barrier, which may be too easy, the precursor alone still stops up to 650 °C in rev-vdW-DF2. Other residues, or fragments that don't reach bare C, can still shut the face, so that is no sign of stability either. Near or below the simulated amounts of Si*, DFT's layers rebuild the face or react, so their saturation is unsure, and a real face may go on reacting.", "rev-vdW-DF2": {"outcomes": {"50 to 200 °C": "no growth of PtSi", "225 °C": "no growth of PtSi, with solid SiC favoured", "250 to 475 °C": "no growth of PtSi, with solid C favoured", "500 to 650 °C": "no growth of PtSi, with solid SiC favoured"}, "°C": [100, 150, 200, 250, 300, 350, 400], "Pt in a cycle": [0, 0, 0, 0, 0, 0.0092, 0.0071], "Si in a cycle": [0, 0, 0, 0, 0, 0.0092, 0.0071], "Pt from the precursor alone, with no sink for its carbon": [0, 0, 0, 0, 0, 0.014], "Pt from the precursor alone, if its residues can form solids, and its carbon graphite, with no barrier": [0, 0, 0, 0, 0, 0.014], "still_changing_in_the_last_cycle": "350 °C", "C left in broken ligands by its first dose": [6.1, 6.1, 6.1, 6.1, 6.0, 5.9, 6.2], "at_400_°C_where_the_cycles_give_no_growth": {"left_on_each_nm2": {"cyclo[C(CH)CCHCHCH]*": 2.1, "cyclo[C(CH)CCCHCH]*": 0.46}, "most_limiting_step": "Pt(MeCp)(CH3)3* → Pt(MeCp)(CH3)2* + CH3*, in the dose and purge of Pt(MeCp)(CH3)3. Its barrier on the bare face is 0.60 eV. Made ten times faster both ways, it raises the growth a few cycles later from 0.0071 to 0.035, the most of 23 tried that pile up no residue. Over the last 20 of 200 more cycles the mean growth is 0.062 with that haste, and 0.0071 without."}}, "r²SCAN+rVV10": {"outcomes": {"50 to 225 °C": "no growth of PtSi", "250 to 650 °C": "no growth of PtSi, with solid SiC favoured"}, "°C": [100, 150, 200, 250, 300, 350, 400], "Pt in a cycle": [0, 0, 0, 0, 0, 0.0062, 0], "Si in a cycle": [0, 0, 0, 0, 0, 0.0062, 0], "Pt from the precursor alone, with no sink for its carbon": [0, 0, 0, 0, 0, 0, 0.011], "Pt from the precursor alone, if its residues can form solids, and its carbon graphite, with no barrier": [0, 0, 0, 0, 0, 0, 0.011], "still_changing_in_the_last_cycle": "375 °C", "C left in broken ligands by its first dose": [6.1, 6.1, 6.1, 6.1, 6.1, 6.1, 6.2], "at_400_°C_where_the_cycles_give_no_growth": {"left_on_each_nm2": {"cyclo[C(CH)CCHCHCH]*": 2.4, "cyclo[C(CH)CCCHCH]*": 0.14, "H*": 0.11}, "most_limiting_step": "Pt(MeCp)(CH3)3* → Pt(MeCp)(CH3)2* + CH3*, in the dose and purge of Pt(MeCp)(CH3)3. Its barrier on the bare face is 0.65 eV. Made ten times faster both ways, it raises the growth a few cycles later from 0.0018 to 0.0057, the most of 20 tried that pile up no residue. Over the last 20 of 200 more cycles the mean growth is 0.0073 with that haste, and 0.0016 without."}}, "optB88-vdW": {"°C": [100, 150, 200, 250, 300, 350, 400], "Pt in a cycle": [0, 0, 0, 0, 0.0052, 0.025], "Si in a cycle": [0, 0, 0, 0, 0.0052, 0.025], "Pt from the precursor alone, with no sink for its carbon": [0, 0, 0, 0, 0], "Pt from the precursor alone, if its residues can form solids, and its carbon graphite, with no barrier": [0, 0, 0, 0, 0], "earlier_cycles_that_did_grow_where_the_last_doesn't,_if_ten_or_more": {"400 °C": 12}, "C left in broken ligands by its first dose": [6.1, 6.1, 6.1, 6.0, 5.8], "at_400_°C_where_the_cycles_give_no_growth": {"most_limiting_step": "Pt(MeCp)(CH3)3* → Pt(MeCp)(CH3)2* + CH3*, in the dose and purge of Pt(MeCp)(CH3)3. Its barrier on the bare face is 0.55 eV. Made ten times faster both ways, it raises the growth a few cycles later from 0.066 to 0.26, the most of 15 tried that pile up no residue. Over the last 20 of 200 more cycles the mean growth is 0.4 with that haste, and 0.066 without."}}, "RPBE": {"outcomes": {"50 to 650 °C": "no growth of PtSi"}, "°C": [100, 150, 200, 250, 300, 350, 400], "Pt in a cycle": [0, 0, 0, 0, 0, 0, 0], "Si in a cycle": [0, 0, 0, 0, 0, 0, 0], "Pt from the precursor alone, with no sink for its carbon": [0, 0, 0, 0, 0, 0, 0], "Pt from the precursor alone, if its residues can form solids, and its carbon graphite, with no barrier": [0, 0, 0, 0, 0, 0, 0], "C left in broken ligands by its first dose": [0, 0, 0, 0, 0, 0, 0], "at_400_°C_where_the_cycles_give_no_growth": {"left_on_each_nm2": {"Si*": 11}, "most_limiting_step": "Pt(MeCp)(CH3)3* → Pt(MeCp)(CH3)2* + CH3*, in the dose and purge of Pt(MeCp)(CH3)3. Its barrier on the bare face is 0.70 eV. Made ten times faster both ways, it raises the growth a few cycles later from 1.1e-06 to 8.2e-06, the most of 15 tried that pile up no residue. Over the last 20 of 200 more cycles the mean growth is 8.2e-06 with that haste, and 1.1e-06 without."}}, "rev-vdW-DF2, if every adsorbate crowds every other": {"50 to 225 °C": "no growth of PtSi", "250 to 325 °C": "no growth of PtSi, with solid C favoured", "350 to 650 °C": "no growth of PtSi"}}, "one_simulated_cycle": {"about": "Cycle 100 of rev-vdW-DF2's simulation at 400 °C, on each nm². Only the largest amounts are given.", "doses": [{"dose": "Pt(MeCp)(CH3)3", "gases_given_off_less_taken_up": {"H2(g)": 0.0096, "Pt(MeCp)(CH3)3(g)": -0.0071, "C2H4(g)": 0.007, "cyclo[C(CH2)CHCHCHCH](g)": 0.0067}, "left_after_its_purge": {"Si*": 16, "cyclo[C(CH)CCHCHCH]*": 2.1, "cyclo[C(CH)CCCHCH]*": 0.46}, "change_in_solids": {}}, {"dose": "SiH4", "gases_given_off_less_taken_up": {"H2(g)": 0.02, "SiH4(g)": -0.0071}, "left_after_its_purge": {"Si*": 16, "cyclo[C(CH)CCHCHCH]*": 2.1, "cyclo[C(CH)CCCHCH]*": 0.46}, "change_in_solids": {}}]}, "simulated_window_up_to_400_°C": {"rev-vdW-DF2": "none", "r²SCAN+rVV10": "none", "optB88-vdW": "none", "RPBE": "none", "agreement": "No functional has one.", "rev-vdW-DF2, if every adsorbate crowds every other": "none"}}